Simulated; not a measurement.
{"formula": "Tl6SeI4", "space_group": "P4/mnc", "property": "relaxed structure and ground state", "method": {"name": "rev-vdW-DF2", "program": "VASP 6.6.1", "in_general": "The crystal is relaxed with density functional theory in VASP, a plane-wave PAW code, using rev-vdW-DF2, a nonlocal van der Waals functional, with spin. DFT starts from a learned potential's guess (PET-MAD or PET-OMat) where that lies near the starting structure, and from the starting structure too where the guess goes far. A few collinear magnetic orders are tried wherever a moment survives, and the relaxation keeps the starting symmetry unless such an order lowers it. All this is at 0 K, for perfectly ordered crystals, without zero-point energy, spin–orbit coupling or a Hubbard U. VASP gives the energies, forces and stresses, and our own optimiser moves the atoms and the cell, with the stress corrected for the finite cutoff.", "caveats": ["Spin–orbit coupling, which is left out, may narrow this gap. In our tests on 202 insulators with thallium, pooled over methods from PBE and r²SCAN to hybrids and G₀W₀, it took 0.15 eV off the gap in the median, and up to 1.0."]}, "structure": {"cell": {"a": 9.202, "c": 9.737}, "sites": [["Tl", "4e", 0, 0, 0.3064], ["Tl", "8h", 0.1105, 0.3169, 0], ["Se", "2a", 0, 0, 0], ["I", "8g", 0.1631, 0.6631, 0.25]], "relaxed_in": "rev-vdW-DF2", "starting_structure": "a measured one from the Crystallography Open Database", "before_relaxation": {"space_group": "P4/mnc", "cell": {"a": 9.178, "c": 9.675}, "sites": [["Tl", "4e", 0, 0, 0.3054], ["Tl", "8h", 0.1095, 0.317, 0], ["Se", "2a", 0, 0, 0], ["I", "8g", 0.163, 0.663, 0.25]]}}, "values": {"volume_Å3_per_atom": 37.48, "density_g_per_cm3": 7.3, "formation_energy_eV_per_atom": -0.578, "band_gap_eV": 1.41, "least_direct_gap_eV": 1.41, "magnetic_order": "none"}, "measured": ["Measured at an unlisted temperature: a = 9.178 Å and c = 9.675 Å (Johnsen et al., Journal of the American Chemical Society, 2011; COD 4106340). The relaxed volume is 1.2% larger. In the measured cell, the relaxed fractional coordinates put every atom within 0.01 Å of its measured place."], "notes_on_the_results": {"notes": ["Relaxed Tl₆SeI₄: space group P4/mnc, 22 atoms in the primitive cell, 37.48 Å³ per atom, 7.30 g/cm³", "Neighbours: Tl1 has 1 Se at 2.98 Å, 4 I at 3.49 Å and 1 Tl at 3.77 Å. Tl2 has 1 Se at 3.09 Å, 6 I (2 at 3.50, 2 at 3.51 and 2 at 4.04 Å) and 1 Tl at 3.94 Å. Se has 6 Tl (2 at 2.98 and 4 at 3.09 Å). I has 8 Tl (6 at 3.49 to 3.51 and 2 at 4.04 Å).", "Formation energy: −0.578 eV per atom, from hcp Tl (space group P6_3/mmc), trigonal Se (space group P3_121) and solid I₂ (space group Cmce).", "Magnetism: no moments survive from a start with parallel spins.", "Band gap (rev-vdW-DF2): 1.41 eV, direct, at Γ. Spin–orbit coupling, which is left out, may narrow this gap. In our tests on 202 insulators with thallium, pooled over methods from PBE and r²SCAN to hybrids and G₀W₀, it took 0.15 eV off the gap in the median, and up to 1.0."]}, "run_times": {"this_calculation": ["VASP, rev-vdW-DF2 single point (22 atoms, 8 k-points, spin-polarised, light settings): 1.9 min on 32 vCPUs (Intel Xeon).", "The learned potential PET-OMat, finite-difference Hessian to precondition DFT's relaxation, 2 runs (22 atoms): 9 to 13 s each on 4 vCPUs (AMD EPYC).", "VASP, rev-vdW-DF2 relaxation, 2 runs (22 atoms): 6.8 min (36 k-points, 3 steps) and 8.5 min (8 k-points, 5 steps) on 32 vCPUs (AMD EPYC).", "VASP, rev-vdW-DF2 single point with band energies (22 atoms, 3×3×3 k-mesh, bands at 57 k-points): 10 min on 32 vCPUs (AMD EPYC).", "Together these used 15 vCPU-hours."]}}